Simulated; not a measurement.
{"formula": "MgSiF6", "space_group": "R-3", "property": "electric field gradients and quadrupole couplings", "method": {"name": "r²SCAN", "program": "dft", "known_error": "In our tests on 74 crystals, 83 quadrupole couplings of various elements lay typically 10% from the measured ones, and within 25% four times in five, though small ones can be far off."}, "notes": ["The gradients are for atoms at rest. Vzz is the tensor's principal value of largest size. A coupling is the size of eQVzz/h, for the isotope's tabulated quadrupole moment Q (Stone, IAEA, INDC(NDS)-0833, 2021).", "The remaining notes are on the crystal's structure and ground state.", "The gap of a halide in r²SCAN is typically 25 to 35% too narrow, by our tests."], "values": {"sites": {"Mg": {"Vzz_1e21_V_per_m2": -0.103, "asymmetry": 0.0, "Vzz_axis": "along c", "isotope": "25Mg", "quadrupole_coupling_size_MHz": 0.497, "highest_NQR_line_MHz": 0.149}, "Si": {"Vzz_1e21_V_per_m2": -0.069, "asymmetry": 0.0}, "F": {"Vzz_1e21_V_per_m2": 13.9, "asymmetry": 0.09}}}, "structure": {"cell": {"a": 4.945, "c": 12.714}, "sites": [["Mg", "3a", 0, 0, 0], ["Si", "3b", 0, 0, 0.5], ["F", "18f", 0.0287, 0.4235, 0.2434]], "relaxed_in": "r²SCAN", "starting_structure": "a calculated one, made by putting other elements into a structure from the Materials Project or the Crystallography Open Database and relaxing it with the learned potential PET-OMat"}, "ground_state": {"method": "r²SCAN", "program": "dft", "energy_above_hull_meV_per_atom": 0, "magnetic_order": "none"}, "run_times": {"this_property": ["r²SCAN single point with electric field gradients (8 atoms, 432 k-points): 4 s on 4 vCPUs (AMD EPYC)."]}}